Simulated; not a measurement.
{"step": "chd* → cyclo[CH2CHCHCHCHCH]* + H*", "covered_by": "(CH3)3CN*, 5 in the cell, or 2.9 a nm²", "abbreviations": {"chd": "1,3-cyclohexadiene, C6H8"}, "face": "Mo(110)", "about": "Part of a network of reactions for the thermal atomic layer deposition of Mo on itself. The slab was cut from the crystal at rev-vdW-DF2's lattice (a = 3.149 Å), and is 6.7 Å thick, with its lowest 50% of atoms held. In rev-vdW-DF2's tests of this slab with Cl, CO and an adatom, a finer k-mesh than the energies' moved an energy of adsorption by up to 0.03 eV (1.5%), a wider cell (where the site was the same) by 0.02 eV (0.8%), and more held layers by 0.02 eV (0.9%), where the percentages are of those energies' mean size. ", "method": "Plane-wave PAW DFT in our DFT code. rev-vdW-DF2 made the structures and vibrations, from starts that learned potentials proposed, and r²SCAN+rVV10, optB88-vdW and RPBE are single points on those structures. optB88-vdW is close kin to rev-vdW-DF2, so their agreement shows little. RPBE has no dispersion, so it binds large fragments too weakly, to the slab and to each other. A star marks what is adsorbed. Energies are electronic, with no zero-point energy unless they say so. PET-MAD ran with D3 dispersion. The slab is Mo100, with its lowest 50 atoms held, in a cell of 1.75 nm² by 25 Å, with a dipole correction. Its k-mesh is 2×2 shifted for structures and 3×3 for energies, which are extrapolated from a Gaussian smearing of 0.2 eV. Each energy had a search for lower electronic states. rev-vdW-DF2's also tested for a magnet, and the other methods have spin only where it found one. In a bond or a structure the slab's atoms are marked (s) and the layer's (l), and z is from the slab's highest atom under the layer alone. Atoms count as bonded within 1.22 times the sum of their covalent radii plus 0.1 Å, and hollows of different stacking aren't told apart. Wavenumbers are with the slab held still, so by the reduced mass the stretch of a bond to one of its atoms is too low, by up to about half where that atom is much the lighter. The layer is held still too, so the stretch of a heavy atom's bond to one of its light atoms can be several times too low. The layer's copies are spectators, and whatever the equation names is added to them. Every structure has that same count, which stay whole on the slab but are arranged anew, and its energy is taken against the layer alone, as its own search arranged it, which needn't be the lowest way. What is added can squeeze the spectators into the rest of a small cell, which can cost more than on a wide face at this coverage. Only a metal atom that is added, bare or in a complex, may bond to spectators, and not if one of its ligands is their like. Any other bond to one counts as another species, and so as another step. Whether such a layer would form, or last at a process's temperature, isn't tested here. Each reactant and product is at its lowest found, in a cell of its own with the whole layer.", "the_layer_alone_in_rev-vdW-DF2": {"copies_by_their_bonds": {"N to 3 Mo": 5}}, "search": "The learned potential PET-MAD began 18 scans and 40 guesses with the bonds half made, tried tops in 64 further arrangements of the spectators, and refined the lowest. DFT tried 3 of its lowest paths, and a lower one may exist. Moves between sites, of the spectators too, are taken to be faster than the step.", "known_errors": ["Against 15 barriers of small molecules on Ru, Rh, Ir and NiAl, derived from measurements (three are those of functionals that match molecular beams, one of them RPBE), the mean absolute error was 0.41 eV (46% of the mean size) in rev-vdW-DF2, 0.50 (55%) in r²SCAN+rVV10, 0.35 (39%) in optB88-vdW and 0.16 (18%) in RPBE. On average rev-vdW-DF2 put the 7 from the gas 0.56 eV (77%) too low, the 5 splittings on the surface 0.29 eV (31%) too low and the 3 recombinations 0.28 eV (22%) too high. In rev-vdW-DF2, 29 differences between them of over 0.2 eV (0.87 on average) were 58% off, and 86% had the right sign. So rev-vdW-DF2 missed our pass mark (0.2 eV and 25%, with differences under 50% off and 85% right in sign). RPBE met it. Trends between faces are barely tested. No measured case had a halogen, a precursor or a large ligand, or was on Mo or a silicide.", "That check is of clean faces. Among spectators only two values were checked, water's binding among O on Ru and CO's barrier to burning among O on Rh (with 0.44 of a layer, against the measured 0.5), and the mean absolute error was 0.18 eV (20% of the mean size) in rev-vdW-DF2, 0.33 (37%) in r²SCAN+rVV10, 0.18 (21%) in optB88-vdW and 0.27 (30%) in RPBE. These are too few for a pass.", "A lower arrangement may exist. A fragment that is no step's reactant has seldom had such a start.", "Of 161 random states and tops on covered faces, a search twice as long from another seed found one lower by over 0.1 eV for 29 (18%), by 1.12 eV at most, and only a higher one for 25. It found one for 1 of the 2 that had none.", "In 14 random cases with no spin in the narrower cells, VASP's r²SCAN+rVV10 gave the saddles' heights over their two ends within 0.008 eV of this program's on average (1.0% of their mean size), and 0.04 eV at worst."], "outcome": "The top is a saddle that was converged on DFT's forces, with a negative curvature along its mode. DFT relaxations from its two sides gave the structures before and after it. Those could stop at 0.05 eV/Å, so either may be a shelf and no true minimum.", "top_above_the_reactants_eV": {"covered": {"rev-vdW-DF2": 0.3, "r²SCAN+rVV10": 0.35, "optB88-vdW": 0.36, "RPBE": 0.37, "range": "0.07 eV, 20% of their mean size (0.06 eV without RPBE)"}, "clean": {"rev-vdW-DF2": 0.24, "r²SCAN+rVV10": 0.27, "optB88-vdW": 0.27, "RPBE": 0.29}}, "top_above_the_free_molecule_eV": {"covered": {"rev-vdW-DF2": -1.09, "r²SCAN+rVV10": -1.45, "optB88-vdW": -0.85, "RPBE": 1.7, "range": "3.15 eV, 248% of their mean size (0.60 eV without RPBE)", "signs": "differ, but only by RPBE's"}, "clean": {"rev-vdW-DF2": -2.43, "r²SCAN+rVV10": -2.77, "optB88-vdW": -2.18, "RPBE": -0.71}}, "rise_of_the_top_from_the_clean_face_eV": {"rev-vdW-DF2": 1.34, "r²SCAN+rVV10": 1.33, "optB88-vdW": 1.33, "RPBE": 2.41, "range": "1.08 eV, 67% of their mean size (0.01 eV without RPBE)", "signs": "agree"}, "rates": {"about": "By transition-state theory, at kT/h over the highest in free energy of the top and the two sides, with no tunnelling, diffusion or count of equivalent paths. Where two fragments meet, a constant is per site, and is to be multiplied by both coverages. The adsorbate's atoms vibrate harmonically on a rigid slab, with imaginary modes and those under 50 cm⁻¹ raised to that, which understates the entropy of what is loosely bound. They leave out the layer's own vibrations and the entropy of its arrangements. The products apart have no energy here, so no rise to them is counted.", "°C": [200, 300, 400], "forward": {"rev-vdW-DF2_zero_point_change_to_the_top_eV": -0.14, "rev-vdW-DF2_prefactor_over_the_top_at_300_°C_per_s": "3.7e+12", "log10_rate_constant_per_s": {"rev-vdW-DF2": [10.8, 11.1, 11.4], "r²SCAN+rVV10": [10.3, 10.8, 11.1], "optB88-vdW": [10.1, 10.6, 11.0], "RPBE": [10.1, 10.6, 10.9], "range": [0.7, 0.5, 0.5], "range_without_RPBE": [0.7, 0.5, 0.4]}}, "from_the_gas": {"about": "Of an ideal gas that is trapped at every collision, and then either leaves or takes this step, on 15 sites a nm². It assumes a free way to where the path begins, which may be a ready hole in the layer, so the real chance may be orders of magnitude lower.", "collisions_per_site_and_s_at_10_Pa": [9000.0, 8200.0, 7600.0], "log10_chance_per_collision_if_the_way_in_is_free": {"rev-vdW-DF2": [0.0, 0.0, 0.0], "r²SCAN+rVV10": [0.0, 0.0, 0.0], "optB88-vdW": [0.0, 0.0, 0.0], "RPBE": [-22.1, -19.1, -17.0], "range": [22.1, 19.1, 17.0], "range_without_RPBE": [0.0, 0.0, 0.0]}}}, "in_rev-vdW-DF2": {"apart": {"chd*": "C to 2 Mo (×4)", "H*": "H to 3 Mo"}, "along_the_path": {"before": {"eV_against_the_top_on_the_structures_mesh": -0.29, "parting_C7–H9_Å": 1.11, "bonded": "C to 2 Mo (×4)"}, "top": {"eV_against_the_top_on_the_structures_mesh": 0.0, "parting_C7–H9_Å": 1.49, "bonded": "C to 1 Mo (×2); C to 2 Mo (×2); C to 3 Mo; H to 1 Mo"}, "after": {"eV_against_the_top_on_the_structures_mesh": -0.51, "parting_C7–H9_Å": 2.52, "bonded": "C to 1 Mo (×2); C to 2 Mo (×2); C to 3 Mo; H to 3 Mo"}}, "at_the_top": {"bonds_to_the_slab_Å": {"C1–Mo(s)": [2.16], "C3–Mo(s)": [2.23, 2.65], "C5–Mo(s)": [2.42, 2.6, 2.62], "C7–Mo(s)": [2.42], "H9–Mo(s)": [1.82], "C13–Mo(s)": [2.38, 2.52]}, "own_bonds_Å": {"C1–C3": 1.45, "C3–C5": 1.48, "C5–C7": 1.46, "C7–C10": 1.51, "C1–C13": 1.48, "C10–C13": 1.54}, "bader_charge_e": -1.24, "bader_charges_e": {"C1": -0.23, "C3": -0.26, "C5": -0.28, "C7": -0.1, "C10": 0.05, "C13": -0.31}, "work_function_eV": {"the_layer_alone": 3.5, "with_it": 3.26}, "wavenumbers_cm-1": "878i 120 141 193 234 308 334 385 467 480 510 578 628 707 749 756 822 862 880 905 931 996 1015 1039 1045 1087 1153 1186 1221 1291 1300 1313 1320 1413 1690 2840 2859 2926 2936 2988 3000 3031", "to_the_nearest_spectators_Å": ["H6–H(l) 1.89", "H14–H(l) 1.89", "H11–H(l) 2.31"], "structure_Å": "C1 0.00 0.00 1.96; H2 -1.02 0.03 2.37; C3 0.80 1.20 1.87; H4 0.37 2.18 2.18; C5 2.28 1.08 1.85; H6 2.78 2.03 2.08; C7 2.99 -0.10 2.35; H8 3.85 0.09 3.00; H9 3.74 -0.99 1.41; C10 2.06 -1.20 2.81; H11 2.57 -2.18 2.81; H12 1.74 -0.99 3.86; C13 0.82 -1.23 1.90; H14 0.21 -2.13 2.07; Mo(s) 0.77 0.11 -0.06; Mo(s) -0.09 2.74 -0.09; Mo(s) 2.69 2.80 -0.04; Mo(s) 3.53 0.14 0.00; Mo(s) 1.74 -2.42 -0.13; H(l) 2.13 3.27 3.35; H(l) 0.73 -3.60 3.12; H(l) 3.59 -4.22 2.47"}}, "notes": ["Some of the clean face's values are from a cell of another width.", "In RPBE the reactant lies above the free molecule at this structure, so barriers and rates from that state mean little there."], "doubts": ["The barrier to getting through the layer from the gas has no estimate here, and may be what limits this step."], "run_times": ["a search for a fragment's layers with the learned potential PET-MAD (226 atoms): 4,236 s on 16 vCPUs (AMD EPYC).", "anneals by molecular dynamics, and relaxations with a learned potential, and not DFT (170 atoms): 142 s on one shared H100.", "relaxations with a learned potential, and not DFT (170 atoms): 2 s on one shared H100.", "rev-vdW-DF2 relaxation of a slab in our DFT code, 4 runs (170 atoms): 277 to 563 s each on 16 vCPUs (AMD EPYC).", "a run of our DFT code that needed more memory, 2 runs (170 to 184 atoms): 297 to 411 s each on 16 vCPUs (AMD EPYC, Intel Xeon).", "rev-vdW-DF2 single point on a slab in our DFT code, with a search for lower electronic states, 2 runs (170 to 184 atoms): 282 to 303 s each on 32 vCPUs (AMD EPYC).", "a search for a fragment's poses with the learned potential PET-MAD (114 atoms): 567 s on 16 vCPUs (AMD EPYC).", "a search for a step's saddles with the learned potential PET-MAD, 2 runs (114 to 184 atoms): 811 to 1,292 s each on 16 vCPUs (AMD EPYC, Intel Xeon).", "a search for a fragment's poses among spectators with the learned potential PET-MAD (184 atoms): 913 s on 16 vCPUs (AMD EPYC).", "rev-vdW-DF2 search for a saddle and its ends in our DFT code, with the learned potential PET-MAD choosing the steps (184 atoms): 4,931 s on 16 vCPUs (Intel Xeon).", "r²SCAN+rVV10 single point on a slab in our DFT code, with a search for lower electronic states, 2 runs (170 to 184 atoms): 345 to 1,388 s each on 16 vCPUs (AMD EPYC, Intel Xeon).", "optB88-vdW single point on a slab in our DFT code, with a search for lower electronic states, 2 runs (170 to 184 atoms): 108 to 132 s each on 16 vCPUs (AMD EPYC).", "RPBE single point on a slab in our DFT code, with a search for lower electronic states, 2 runs (170 to 184 atoms): 95 to 133 s each on 16 vCPUs (AMD EPYC, Intel Xeon).", "rev-vdW-DF2 single point on a slab in our DFT code, with a search for lower electronic states (170 atoms): 82 s on 16 vCPUs (AMD EPYC).", "rev-vdW-DF2 force constants of an adsorbate by finite differences in our DFT code, 3 runs (184 atoms): 1,238 to 2,077 s each on 16 vCPUs (AMD EPYC, Intel Xeon)."]}